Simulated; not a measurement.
{"formula": "Sr3Ga3TaSi2O14", "space_group": "P321", "property": "relaxed structure and ground state", "method": {"name": "PBE", "program": "dft", "in_general": "The crystal is relaxed with density functional theory in a plane-wave PAW code, using PBE, a GGA functional, with spin. DFT starts from a learned potential's guess (PET-MAD or PET-OMat) where that lies near the starting structure, and from the starting structure too where the guess goes far. A few collinear magnetic orders are tried wherever a moment survives, and the relaxation keeps the starting symmetry unless such an order lowers it. All this is at 0 K, for perfectly ordered crystals, without zero-point energy, spin–orbit coupling, a Hubbard U or long-range dispersion forces."}, "structure": {"cell": {"a": 8.407, "c": 5.125}, "sites": [["Sr", "3e", 0.426, 0, 0], ["Ga", "3f", 0.7442, 0, 0.5], ["Ta", "1a", 0, 0, 0], ["Si", "2d", "1/3", "2/3", 0.5356], ["O", "2d", "1/3", "2/3", 0.2217], ["O", "6g", 0.0959, 0.2215, 0.2298], ["O", "6g", 0.1655, 0.6892, 0.6707]], "relaxed_in": "PBE", "starting_structure": "a measured one from the Crystallography Open Database", "before_relaxation": {"space_group": "P321", "cell": {"a": 8.293, "c": 5.078}, "sites": [["Sr", "3e", 0.4292, 0, 0], ["Ga", "3f", 0.7464, 0, 0.5], ["Ta", "1a", 0, 0, 0], ["Si", "2d", "1/3", "2/3", 0.5341], ["O", "2d", "1/3", "2/3", 0.219], ["O", "6g", 0.0945, 0.2208, 0.2307], ["O", "6g", 0.1675, 0.6933, 0.669]]}}, "values": {"volume_Å3_per_atom": 13.64, "density_g_per_cm3": 4.94, "formation_energy_eV_per_atom": -2.66, "band_gap_eV": 3.88, "least_direct_gap_eV": 3.95, "magnetic_order": "none"}, "measured": ["Measured at an unlisted temperature: a = 8.293 Å and c = 5.078 Å (Takeda et al., Materials Research Bulletin 35, 245, 2000; COD 1526739). The relaxed volume is 3.7% larger. In the measured cell, the relaxed fractional coordinates put every atom within 0.04 Å of its measured place."], "notes_on_the_results": {"notes": ["Relaxed Sr₃Ga₃TaSi₂O₁₄: space group P321, 23 atoms in the primitive cell, 13.64 Å³ per atom, 4.94 g/cm³", "Neighbours: Sr has 8 O at 2.53 to 2.96 Å. Ga has 4 O (2 at 1.85 and 2 at 1.89 Å) [GaO₄ tetrahedron, angles 104 to 128°]. Ta has 6 O at 2.00 Å [TaO₆ octahedron, angles 86 to 96°]. Si has 4 O (1 at 1.61 and 3 at 1.67 Å) [SiO₄ tetrahedron, angles 104 to 115°]. O1 has 1 Si at 1.61 Å and 3 Sr at 2.75 Å. O2 has 1 Ga at 1.85 Å, 1 Ta at 2.00 Å (Ga–O–Ta 121°) and 1 Sr at 2.53 Å. O3 has 1 Si at 1.67 Å, 1 Ga at 1.89 Å (Si–O–Ga 127°) and 2 Sr at 2.57 and 2.96 Å. The shortest Ga–Si distance is 3.18 Å, Ga–Ta 3.35 Å, Sr–Si 3.46 Å, Sr–Ta 3.58 Å, Sr–Ga 3.70 Å and Ga–Ga 3.73 Å.", "Formation energy: −2.660 eV per atom, from fcc Sr (space group Fm-3m), α-Ga (space group Cmce), bcc Ta (space group Im-3m), Si (space group Fd-3m) and O₂ molecules.", "Magnetism: no moments survive from a start with parallel spins.", "Band gap (PBE): 3.88 eV, indirect, from a point near k = (0, 0, 0.33) to Γ. The least direct gap is 3.95 eV, at Γ. Here k is in the reciprocal axes of the conventional cell."]}, "run_times": {"this_calculation": ["PBE single point, 2 runs (23 atoms): 18 s (36 k-points, spin-polarised) and 47 s (180 k-points) on 4 vCPUs.", "PBE relaxation (23 atoms, 36 k-points, 7 steps): 22 s on 4 vCPUs (AMD EPYC).", "PBE single point with band energies (23 atoms, 36 k-points, bands at 58 k-points): 12 s on 16 vCPUs (AMD EPYC).", "PBE single point with band energies (23 atoms, 36 k-points, bands at 33 k-points): 22 s on 4 vCPUs (AMD EPYC).", "Together these used 10 vCPU-minutes."]}}